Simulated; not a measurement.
{"material": "amorphous Si₆₉N₁₆H₁₅ at 2.211 g/cm³", "family": "covalent amorphous films", "design": {"base": "Si", "second": "H", "second_percent": 15, "third": "N", "third_percent": 16, "fourth": null, "fourth_percent": 0, "packing": 92}, "nominal_atomic_percent": {"H": 15.0, "N": 16.0, "Si": 69.0}, "method": "Learned potentials (NEPs) cooled 6 melts of about 110 atoms (starting temperature 2600 to 3100 K) at 6.2 to 22 K/ps, at the design's density. Of several coolings of each, the amorphous one of lowest energy was annealed by the learned potential PET-MAD. The amorphous ones were 6 from NEP89. r²SCAN+rVV10 then relaxed each glass's atoms at 0 K. Springs hindered gas molecules from forming while it was hot, and where there is Si they also hinder any O from bonding to C or H. The density is an input. So fast a quench leaves far more dangling bonds than a real film has, and the composition may really crystallise or unmix. VASP then calculated the cells in r²SCAN+rVV10 at one k-point, without spin. A learned potential proposes how the ions follow a strain or a field, and directions in which it slides are pinned. That can leave one cell's modulus a fifth too high. The moduli are Voigt's averages, an upper bound. Neighbours are counted within 0.4 Å of the sum of their covalent radii but not across four-membered rings, and their means are over the atoms other than hydrogen. The mean bond length averages each kind of bond's median, and leaves out bonds to hydrogen. The formation energy is from the elements' crystals and molecules, with no correction. The electrons' responses are plain r²SCAN's. The spectrum is of independent electrons on a finer mesh, with the empty bands raised by HSE06's shift. The index is at 633 nm, from ε∞ in a finite field, with that spectrum's dispersion.", "check_against_measurements": {"summary": "Against measurements on deposited films, at their measured densities, this method's mean error, and its root-mean-square error in a change, were: Young's modulus 15% high and 31% (9 cases, and 4 with no value); index 31% high and 76% (10 cases, and 7 with no value); dielectric constant κ 4% low and 23% (13 cases, and 1 with no value). Over amorphous materials of all sorts, they were 1% high and 2% for 50 bond lengths, and 1% high and 13% for 53 coordination numbers. The index did no better than predicting no change. No formation energy or thermal conductivity was compared.", "properties": {"Young's modulus": {"bar": "missed, with an error in a change of 31%, against a bar of 22% and 143% for predicting no change", "least_change_taken_as_resolved": "37%"}, "dielectric constant κ": {"bar": "missed, with an error in a change of 23%, against a bar of 15% and 40% for predicting no change", "least_change_taken_as_resolved": "27%"}, "mean bond length": {"bar": "missed, with an error in a change of 2.7% among films, against a bar of 2% and 22% for predicting no change", "least_change_taken_as_resolved": "4%"}, "mean coordination number": {"bar": "missed, with an error in a change of 13% (15% among films), against a bar of 10% and 69% for predicting no change", "least_change_taken_as_resolved": "17%"}}, "failed": {"refractive index": "an error in a change of 76%, against a bar of 3.5% and 18% for predicting no change"}}, "density_g_per_cm3": {"mean": 2.211, "standard_error": 0.0, "cells": 6}, "youngs_modulus_gpa": {"mean": 101.772, "standard_error": 2.309, "cells": 6}, "refractive_index": {"mean": 3.594, "standard_error": 0.059, "cells": 2}, "static_dielectric_constant": {"mean": 13.609, "standard_error": 1.104, "cells": 2}, "mean_coordination": {"mean": 3.8, "standard_error": 0.006, "cells": 6}, "mean_bond_length_angstrom": {"mean": 2.186, "standard_error": 0.001, "cells": 6}, "formation_energy_ev_per_atom": {"mean": -0.074, "standard_error": 0.007, "cells": 6}, "pressure_gpa": {"mean": -1.122, "standard_error": 0.304, "cells": 6}, "neighbours": {"H": {"N": {"number": 0.091, "median_distance_angstrom": 1.017}, "Si": {"number": 0.919, "median_distance_angstrom": 1.491}}, "N": {"H": {"number": 0.086, "median_distance_angstrom": 1.017}, "Si": {"number": 2.914, "median_distance_angstrom": 1.755}}, "Si": {"H": {"number": 0.2, "median_distance_angstrom": 1.491}, "N": {"number": 0.673, "median_distance_angstrom": 1.755}, "Si": {"number": 3.112, "median_distance_angstrom": 2.372}}}, "notes_on_the_results": {"remarks": ["Cell 3 gave no response to a field. Its gap in r²SCAN is under 0.25 eV, which is too narrow for a finite field.", "Cell 4 gave no response to a field. Its ε∞ was very uneven or far too large, as a level in the gap can make it, and is left out.", "HSE06's highest filled and lowest empty levels at Γ, which may be a defect's, lie 1.21, 0.55, 0.27, 0.57 eV apart in the cells. It puts the six levels on each side of the gap 0.41 eV further apart, on average, than r²SCAN does.", "The cells' own indices are 3.653, 3.535.", "These cells' mean spectrum absorbs at the index's wavelength (α is about 90,000 cm⁻¹), so that figure is the real part."]}, "run_times": ["melt and quenches on learned NEPs in LAMMPS, and an anneal on PET-MAD-S 1.6, 6 runs (109 to 110 atoms): 3,709 to 5,559 s each on 4 vCPUs (AMD EPYC).", "r²SCAN+rVV10 relaxation in VASP, 6 runs (109 to 110 atoms): 346 to 2,165 s each on 16 vCPUs (AMD EPYC, Intel Xeon).", "r²SCAN response to a field in VASP, 3 runs (109 to 110 atoms): 941 to 2,934 s each on 16 vCPUs (AMD EPYC, Intel Xeon).", "r²SCAN+rVV10 force constants in VASP, 3 runs (109 to 110 atoms): 469 to 869 s each on 16 vCPUs (AMD EPYC, Intel Xeon).", "r²SCAN+rVV10 elastic constants in VASP, 6 runs (109 to 110 atoms): 1,008 to 1,402 s each on 16 vCPUs (AMD EPYC).", "HSE06 levels in VASP, 4 runs (109 to 110 atoms): 116 to 123 s each on 16 vCPUs (AMD EPYC, Intel Xeon).", "r²SCAN optical spectrum in VASP, 4 runs (109 to 110 atoms): 347 to 648 s each on 16 vCPUs (AMD EPYC, Intel Xeon).", "r²SCAN response to a field in VASP, with no result: 108 s on 16 vCPUs (AMD EPYC)."]}